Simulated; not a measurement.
{"property": "XPS core-level shifts at a defect", "host": "Hf₀.₅Zr₀.₅O₂ in hafnia's polar orthorhombic form, with Hf and Zr in alternate (001) planes", "formula": "HfZrO4", "space_group": "Pc", "defect": "F on a site of O next to Sc on a site of Hf", "symbol": "F_O–Sc_Hf(0)", "charge": 0, "series": ["Core-level shifts of F in Hf₀.₅Zr₀.₅O₂ in hafnia's polar orthorhombic form, with Hf and Zr in alternate (001) planes", "Core-level shifts of Sc in Hf₀.₅Zr₀.₅O₂ in hafnia's polar orthorhombic form, with Hf and Zr in alternate (001) planes", "Core-level shifts of the host's atoms around a guest on a site of O next to Sc on a site of Hf in Hf₀.₅Zr₀.₅O₂ in hafnia's polar orthorhombic form, with Hf and Zr in alternate (001) planes"], "method": "Every value is calculated by DFT, and not measured, in the plane-wave PAW program VASP 6.6.1. The cell has 144 sites, on a lattice from r²SCAN in our DFT code, with one mean-value k-point, a cutoff of 410 eV and the PAW files F, Hf_sv_GW, O, Sc_sv and Zr_sv. The start is the lowest state of this charge in an earlier search of many sites, shapes and spins, in r²SCAN and HSE06. Its relaxation is in the meta-GGA r²SCAN, as a closed shell. That state's bonds, charges and core levels are used to choose at most three atoms, within 5.5 Å of the defect. On that structure, r²SCAN, the screened hybrid HSE06 and the GGA PBEsol give each one's binding energy as the difference of two total energies (ΔSCF), without and with a whole core hole. Its electron leaves the cell, the valence electrons relax, and the atoms and the other core electrons are held. The hole has no spin, and there is no spin–orbit coupling. Such an energy holds a constant of the PAW file, so only its shift is given, from a reference in the same supercell. Our own code aligns each cell with the perfect one by its far atoms' core levels, and takes out the potential of a charged defect's images, as Kumagai and Oba's point charges (Phys. Rev. B 89, 195205) in the crystal's calculated static permittivity. Bader charges are from critic2, with the smooth valence density summed in the whole density's basins, so they can differ from all-electron ones. The warm-ups start from neutral atoms' density, which in a charged cell draws a harmless warning from VASP's mixer (BRMIX).", "definitions": "A positive shift is to a higher binding energy. It's that between two peaks of one sample, with one Fermi level, in the limit of few defects. A defect that moves the Fermi level also moves all the peaks together, which isn't counted. A charged defect's own potential is counted, with no screening by free carriers or by a nearby defect of the other sign. The initial-state part is from the Kohn–Sham core level in the ground state, and the screening part is the rest, which is negative where the electrons screen the hole better than at the reference. The final state is the one that an SCF with a closed shell reached, and there are no satellites, widths or intensities. Few atoms lie beside a dilute defect, so a shift doesn't show that its peak could be seen. A small v is a vacancy.", "lab_check": "This method missed its lab check, whose mark was a mean miss of 25%. On 36 shifts of a host's atom with one or two known bonds changed, r²SCAN's mean miss was 0.63 eV, or 56% of the measured shifts' mean size (59% in HSE06 and 52% in PBEsol). Of the 34 that were measured at 0.3 eV or more, it gave 33 the right sign and 1 almost no shift, but it gave the smaller shift of Si–H in silicon the wrong sign. All are lines of O, C, Si, Ge or As, so no metal's line was checked, and none was measured at a lone defect in a bulk crystal. They are of the same bond at a surface, at an interface or in a film, where its strain, screening and charge differ. Our shift was too large in 13 of the 14 where our defect was charged (mostly O–H), and too small in 15 of the 22 where it was neutral. On 6 shifts between two forms of a guest, mostly in heavily doped or implanted samples, r²SCAN's mean miss was 2.55 eV (89%), with every sign right. Most of that miss is from two shifts in SiO₂ between forms of opposite charge, which it made about 2.5 times too large.", "known_error": "In our tests in r²SCAN, a cell about twice as large moved 35 shifts at 16 charged defects by a mean 0.02 eV (1.5% of their mean size) and at most 0.08, and 12 shifts at 6 neutral ones by a mean 0.04 eV (6%) and at most 0.15, at a deep defect in silicon. A cutoff of 600 eV with harder PAW files for the light elements moved 20 shifts by a mean 0.01 eV (0.7%). Like atoms' core levels in the perfect cells differ by up to 0.04 eV, and mostly by under 0.01, so a shift of under 0.1 eV means little. Searching 61 defects again, with three times the random moves, found a lower state at 7 of their 183 stable charges (4%).", "notes": ["In our tests on a few gas molecules, this PAW file for Hf, with its frozen core, made Hf 4f shifts from the HfO₂ molecule's line about 0.3 eV (19%) larger than all-electron ΔSCF's in PySCF."], "lines": [{"line": "F 1s", "atom": "F1", "which": "the defect's own F", "neighbours_in_r²SCAN": "1 Sc at 2.15 Å, 1 Hf at 2.25 Å, 1 Zr at 2.28 Å and 4 O at 2.49 to 2.76 Å", "Bader_charge_in_r²SCAN_e": -0.81, "against": "the line of F_O(+1) in the same crystal", "shift_eV": {"r²SCAN": -0.49, "HSE06": -0.48, "PBEsol": -0.48}, "agreement_between_methods": "The three methods agree on the sign. They span 0.01 eV, or 2% of their mean size.", "parts_in_r²SCAN_eV": {"initial_state": -0.5, "screening": 0.01}, "alignment_and_images_included_in_r²SCAN_eV": -0.2, "reference_sites_in_r²SCAN": [{"neighbours": "2 Hf at 2.14 to 2.28 Å, 1 Zr at 2.32 Å and 5 O at 2.49 to 2.73 Å", "Bader_charge_e": -0.81}]}, {"line": "Sc 2p", "atom": "Sc2", "which": "the defect's own Sc", "neighbours_in_r²SCAN": "6 O at 2.11 to 2.31 Å and 1 F at 2.15 Å", "Bader_charge_in_r²SCAN_e": 2.13, "against": "the line of Sc_Hf(-1) in the same crystal", "shift_eV": {"r²SCAN": 0.37, "HSE06": 0.39, "PBEsol": 0.35}, "agreement_between_methods": "The three methods agree on the sign. They span 0.04 eV, or 11% of their mean size.", "parts_in_r²SCAN_eV": {"initial_state": 0.34, "screening": 0.03}, "alignment_and_images_included_in_r²SCAN_eV": 0.14, "reference_sites_in_r²SCAN": [{"neighbours": "7 O at 2.07 to 2.33 Å", "Bader_charge_e": 2.12}]}, {"line": "Hf 4f", "atom": "Hf8", "which": "the Hf whose bonds the defect changes most, or one of several such, which is on or near a site of its own, 2.3 Å from the nearest part of the defect", "neighbours_in_r²SCAN": "6 O at 2.02 to 2.23 Å and 1 F at 2.25 Å", "Bader_charge_in_r²SCAN_e": 2.66, "against": "the line of Hf in the perfect crystal", "shift_eV": {"r²SCAN": 0.19, "HSE06": 0.21, "PBEsol": 0.18}, "agreement_between_methods": "The three methods agree on the sign. They span 0.03 eV, or 16% of their mean size.", "parts_in_r²SCAN_eV": {"initial_state": 0.17, "screening": 0.02}, "alignment_and_images_included_in_r²SCAN_eV": -0.06, "reference_sites_in_r²SCAN": [{"neighbours": "7 O at 2.04 to 2.25 Å", "Bader_charge_e": 2.66}]}], "structure_in_r²SCAN": {"shape": "One F lies on a 3-fold site of O, with 1 Sc at 2.15 Å, 1 Hf at 2.25 Å, 1 Zr at 2.28 Å and 7 O at 2.49 to 2.83 Å. One Sc lies on a 7-fold site of Hf, with 6 O at 2.11 to 2.31 Å and 1 F at 2.15 Å. Those two atoms are 2.15 Å apart. The site of O that holds F is of kind 3 of 4, which has 2 Hf at 2.04 to 2.13 Å and 1 Zr at 2.17 Å in the perfect crystal.", "largest_force_eV_per_Å": 0.03, "triplet_above_the_closed_shell_at_this_structure_and_k_point_eV": 4.61, "nearest_and_most_shifted_atoms": {"columns": "atom, x, y and z (Å from the defect's middle), Bader charge (e), and initial-state shift (eV; F 1s, Hf 4f, O 1s, Sc 2p and Zr 3d) from its own site in the perfect crystal, or for one of the defect's own atoms from its reference", "rows": ["F1 -0.477 0.884 -0.382 -0.81 -0.50", "Sc2 0.477 -0.884 0.382 +2.13 +0.34", "O3 -0.985 -1.791 1.604 -1.33 -0.18", "O4 1.511 -2.200 -0.945 -1.34 -0.21", "O5 1.673 -2.172 1.610 -1.33 -0.05", "O6 0.942 0.221 2.165 -1.31 -0.16", "O7 2.119 0.254 -0.424 -1.32 -0.14", "Hf8 -2.307 1.965 0.360 +2.66 +0.17", "Zr9 0.113 1.968 -2.304 +2.67 +0.14", "O10 -1.179 -1.773 -0.955 -1.34 -0.15", "O11 -1.190 3.201 -0.941 -1.34 +0.11", "O12 -3.086 0.258 -0.396 -1.32 +0.06", "O13 -1.699 0.921 2.096 -1.32 +0.02", "O14 -1.680 0.942 -2.920 -1.32 +0.02", "O15 1.424 2.900 -0.946 -1.34 +0.07", "O16 0.923 0.233 -2.957 -1.31 +0.01", "O17 -3.616 2.925 1.603 -1.33 +0.17", "O18 1.663 2.912 -3.507 -1.34 +0.15"]}, "references": {"F_O(+1)": "One F lies on a 3-fold site of O, with 2 Hf at 2.14 to 2.28 Å, 1 Zr at 2.32 Å and 5 O at 2.49 to 2.73 Å. The site of O that holds F is of kind 3 of 4, which has 2 Hf at 2.04 to 2.13 Å and 1 Zr at 2.17 Å in the perfect crystal.", "Sc_Hf(-1)": "One Sc lies on a 7-fold site of Hf, with 7 O at 2.07 to 2.33 Å."}, "primitive_cell_Å": ["0.0000 5.0511 0.0000", "-0.0077 0.0000 5.0781", "5.2654 0.0000 -0.0080"], "supercell_matrix": [[-2, 1, -1], [1, -2, -1], [-1, -2, 1]], "nearest_image_Å": 12.5}, "run_times": ["r²SCAN relaxation in VASP, with core levels and a triplet's single point, 3 runs (144 atoms): 876 to 953 s each on 16 vCPUs (AMD EPYC, Intel Xeon).", "r²SCAN relaxation of the perfect cell in VASP, with core levels (144 atoms): 748 s on 16 vCPUs (AMD EPYC).", "r²SCAN single point in VASP, and its Bader charges in critic2, 4 runs (144 atoms): 203 to 280 s each on 16 vCPUs (AMD EPYC, Intel Xeon).", "r²SCAN single points without a core hole and with each, in VASP, from a semilocal warm-up, 5 runs (144 atoms): 438 to 1,071 s each on 16 vCPUs (AMD EPYC, Intel Xeon).", "HSE06 single point without a core hole, in VASP, from a semilocal warm-up, 4 runs (144 atoms): 1,034 to 2,147 s each on 16 vCPUs (AMD EPYC, Intel Xeon).", "HSE06 single point with a core hole, in VASP, from a semilocal warm-up, 10 runs (144 atoms): 953 to 2,086 s each on 16 vCPUs (AMD EPYC, Intel Xeon).", "PBEsol single points without a core hole and with each, in VASP, from a semilocal warm-up, 5 runs (144 atoms): 162 to 939 s each on 16 vCPUs (AMD EPYC, Intel Xeon).", "PBEsol single point without a core hole, in VASP, from a semilocal warm-up (144 atoms): 122 s on 16 vCPUs (AMD EPYC)."]}